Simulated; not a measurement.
{"formula": "FeSn", "space_group": "P6/mmm", "property": "pair of antisites", "of": {"defect": "Fe and Sn on each other's sites", "ends_as": "another defect, in which an exchanged atom lies far from the site that it was given", "charge": 0}, "method": {"name": "r²SCAN supercell, relaxed in a fixed cell", "program": "dft", "known_error": "It wasn't checked against measurement; in our tests larger cells changed it by up to 0.52 eV, and may change it by more where the two atoms aren't neighbours or leave their sites."}, "notes": ["Two nearby atoms of unlike elements, from among Fe and Sn, were exchanged in a ferromagnetic supercell of 48 atoms that repeats every 10.5 Å, and all atoms were relaxed in the fixed cell.", "An element's sites are numbered in the order in which the structure lists them.", "The values leave out spin–orbit coupling.", "The remaining notes are on the crystal's structure and ground state.", "r²SCAN puts the magnetic metals Cr, Fe and Co too low in energy beside many of their compounds, so one that has been made can seem unstable, most of all where that element is among its competing phases. r²SCAN puts grey tin, the reference for Sn, about 0.1 eV per atom too far below white tin, the metal (against the real difference in Mehl et al., arXiv:2010.07168). So a metal's formation energy can be about 0.1 eV too high for each Sn atom, as our fit to measured intermetallics also finds, with a wide scatter. That changes its energy above the hull only where elemental Sn is a competing phase.", "r²SCAN can give a metal moments that are too large, or that the real one lacks, and can choose the wrong order."], "structure": {"cell": {"a": 5.31, "c": 4.515}, "sites": [["Fe", "3f", 0.5, 0, 0], ["Sn", "1a", 0, 0, 0], ["Sn", "2d", "1/3", "2/3", 0.5]], "relaxed_in": "r²SCAN", "starting_structure": "a measured one from the Crystallography Open Database"}, "values": {"energy_to_exchange_two_nearby_atoms_eV": 2.03}, "ground_state": {"method": "r²SCAN", "program": "dft", "energy_above_hull_meV_per_atom": 69, "magnetic_order": "ferromagnetic"}, "notes_on_the_results": {"notes": ["The cheapest pair is Fe–Sn2 (2.73 Å), whose exchange takes 2.03 eV.", "The exchanged Sn ends 1.4 Å from the site that it was given, so the energy is that of what the swap turns into, and not of a plain pair of antisites. The distances that shorten by 0.4 Å or more, to under 3.6 Å, are 1 Fe–Sn from 3.81 to 2.73 Å, 1 Fe–Sn from 3.81 to 2.84 Å and 1 Fe–Sn from 4.51 to 2.95 Å. In all, 2 Sn and 1 Fe move by 0.7 to 1.4 Å.", "The exchanged atoms' moments: Fe +2.7 μB, against +2.6 on its own site. Each is counted in a sphere whose size follows the atom's shortest bond, so part of a change can come from that. It changes the crystal's net moment by +1.56 μB.", "A learned potential (PET-OMat) finds that Fe–Sn2 (2.73 Å) goes back, so DFT started that pair from the undistorted crystal. Also relaxed: Fe–Sn2 (4.64 Å), 0.83 eV higher; Fe–Sn1 (2.66 Å), 1.22 eV higher. Part of that comparison is only on the relaxation's coarser k-points."]}, "run_times": {"this_property": ["The learned potential PET-OMat, relaxations of a supercell with an antisite pair, 2 runs (48 atoms): 23 s (1 defect position) and 70 s (2 defect positions) on 16 vCPUs (AMD EPYC).", "r²SCAN relaxation in a fixed cell, 5 runs (48 atoms, 3×3×3 k-mesh, spin-polarised): from 3.2 min (5 steps) to 9.0 min (12 steps) on 16 vCPUs (AMD EPYC), summing to 24 min.", "r²SCAN single point, 3 runs (48 atoms, 3×3×3 k-mesh, spin-polarised): 1.9 to 4.9 min each on 16 vCPUs (AMD EPYC), summing to 9.9 min.", "r²SCAN single point, 2 runs (6 atoms, spin-polarised): 11 s (216 k-points) and 33 s (1,536 k-points) on 4 vCPUs (AMD EPYC).", "r²SCAN single point, 2 runs (48 atoms, 192 k-points, spin-polarised): 6.6 to 6.8 min each on 32 vCPUs (AMD EPYC).", "Together these used 17 vCPU-hours.", "Its runs, timed or not, include those on the perfect crystal."]}}